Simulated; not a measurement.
{"formula": "TbPdGe", "space_group": "Imm2", "property": "relaxed structure and formation energy", "method": {"name": "r²SCAN", "program": "our DFT code", "known_error": "On compounds of trivalent lanthanides with 4f in the core in our tests, it missed measured volumes by 1.5% and five formation enthalpies by 0.1 eV per atom on average. Its competing phases and elements may have used any of our builds. Put on one zero, their energies agreed within 0.13 meV per atom in nine of ten, but about one magnetic run in fifty ended in another state."}, "notes": ["A learned potential took the relaxation's first steps, and DFT finished it. No distortion of lower symmetry was looked for, except any that an order of spins or orbitals brings, so the crystal may be unstable against one.", "The hull is built from a list of measured and predicted phases of these elements, in the same method. Most of those were relaxed by a learned potential and then loosely by DFT, which in a few left the potential's cell as it was.", "The states at the Fermi level are averaged over about 0.1 eV.", "A label such as Tb1 counts that element's sites, in the structure's order.", "A real form can lie above another if it is made at high pressure or temperature. DFT can also misrank two forms, as r²SCAN puts rutile above anatase, and hcp Co above bcc.", "Tb is calculated as trivalent, with its 4f electrons held in the core, so their moment and levels are left out. Its PAW file is pslibrary's, regenerated with an added f projector that was set by agreement with VASP.", "Holding 4f in the core leaves false steps in formation energy from one lanthanide to the next. The energy above the hull mostly cancels these steps. A frozen 4f shell overstates the lanthanides' contraction."], "values": {"formation_energy_eV_per_atom": -1.061, "energy_above_hull_meV_per_atom": 6, "band_gap_eV": 0.0, "states_at_fermi_level_per_eV_per_atom": 0.37, "unenhanced_sommerfeld_coefficient_mJ_per_K2_per_mol_of_atoms": 0.87, "density_g_per_cm3": 9.59, "volume_Å3_per_atom": 19.51, "magnetic_order_without_4f_moments": "none", "dimensions_of_bonding": 3, "is_polar": true, "nearest_neighbours_Å": {"Pd–Ge": 2.54, "Tb–Pd": 2.95, "Tb–Ge": 2.98}, "neighbours": {"Tb1": "6 Ge (2 at 2.98 and 4 at 3.00 Å), 6 Pd (2 at 3.20 and 4 at 3.25 Å) and 2 Tb at 3.56 Å", "Tb2": "6 Ge (4 at 3.08 and 2 at 3.18 Å), 6 Pd (4 at 3.11 and 2 at 3.13 Å) and 2 Tb at 3.58 Å", "Tb3 and Tb4": "6 Pd at 2.95 to 3.20 Å, 6 Ge at 3.02 to 3.27 Å and 2 Tb at 3.55 to 3.58 Å", "Pd1": "3 Ge (2 at 2.54 and 1 at 2.56 Å), 6 Tb at 2.95 to 3.20 Å and 1 Pd at 3.06 Å", "Pd2": "4 Ge (2 at 2.55, 1 at 2.58 and 1 at 2.99 Å) and 6 Tb (3 at 3.04, 1 at 3.13 and 2 at 3.20 Å)", "Pd3": "4 Ge (2 at 2.56, 1 at 2.63 and 1 at 2.75 Å) and 6 Tb at 3.00 to 3.25 Å", "Ge1": "4 Pd (3 at 2.56 and 1 at 2.99 Å) and 6 Tb (1 at 2.98, 4 at 3.08 and 1 at 3.27 Å)", "Ge2": "4 Pd (2 at 2.55, 1 at 2.58 and 1 at 2.75 Å) and 6 Tb at 3.02 to 3.19 Å", "Ge3": "3 Pd (2 at 2.54 and 1 at 2.63 Å), 1 Ge at 2.72 Å and 6 Tb (2 at 3.00, 2 at 3.18 and 2 at 3.21 Å)"}, "lowest_mixture_of_other_formulas": [{"formula": "Tb3Pd2Ge3", "space_group": "Cmcm", "share_of_atoms": 0.667, "formation_energy_eV_per_atom": -1.037, "structure_is_from": "Alexandria"}, {"formula": "TbPd2Ge", "space_group": "Pnma", "share_of_atoms": 0.333, "formation_energy_eV_per_atom": -0.952, "structure_is_from": "the Materials Project"}], "energy_above_that_mixture_meV_per_atom": -53}, "structure": {"cell": {"a": 4.387, "b": 21.106, "c": 7.586}, "sites": [["Tb", "2a", 0, 0, 0], ["Tb", "2b", 0, 0.5, 0.0808], ["Tb", "4d", 0, 0.1663, 0.0818], ["Tb", "4d", 0, 0.3325, 0.0082], ["Pd", "4d", 0, 0.0726, 0.3708], ["Pd", "4d", 0, 0.2343, 0.7146], ["Pd", "4d", 0, 0.3955, 0.3744], ["Ge", "4d", 0, 0.0926, 0.7033], ["Ge", "4d", 0, 0.2651, 0.3851], ["Ge", "4d", 0, 0.4357, 0.7023]], "relaxed_in": "r²SCAN", "before_relaxation": {"source": "a calculated one from the Materials Project", "space_group": "Imm2", "cell": {"a": 4.427, "b": 21.175, "c": 7.647}, "sites": [["Tb", "2a", 0, 0, 0], ["Tb", "2b", 0, 0.5, 0.083], ["Tb", "4d", 0, 0.1662, 0.0831], ["Tb", "4d", 0, 0.3327, 0.0062], ["Pd", "4d", 0, 0.0717, 0.3716], ["Pd", "4d", 0, 0.2337, 0.7134], ["Pd", "4d", 0, 0.396, 0.3747], ["Ge", "4d", 0, 0.0941, 0.7033], ["Ge", "4d", 0, 0.2652, 0.3838], ["Ge", "4d", 0, 0.4353, 0.7027]]}}, "notes_on_the_results": {"notes": ["The formation energy is relative to hcp Tb (taken without spin, though weak 5d moments would lower that metal by about 20 meV per atom in r²SCAN with 4f frozen), fcc Pd (ferromagnetic in r²SCAN, unlike the real metal; the moments lower that metal by about 10 meV per Pd atom) and diamond Ge.", "The crystal lies 6 meV per atom above another structure of this formula, one built by analogy with a form of SmPdGe, in space group Pnma. That structure has a formation energy of −1.067 eV per atom and 19.5 Å³ per atom, and is listed with 36 atoms in its primitive cell. On its own mesh of k-points, that structure's gap is zero in r²SCAN.", "The relaxed crystal is itself among the listed phases, one from the Materials Project, and the Materials Project or the COD lists a sample in its space group.", "No lower state came from starting with parallel spins."]}, "run_times": {"relaxation_and_ground_state": ["The learned potential PET-OMat, first guess at the structure, which DFT may not use (18 atoms): 7 s on 4 vCPUs (AMD EPYC).", "Our DFT code, r²SCAN single point, 2 runs (18 atoms): 35 s (135 k-points, light settings) and 46 s (36 k-points, spin-polarised) on 4 vCPUs (AMD EPYC).", "Our DFT code, r²SCAN single point, 3 runs (18 atoms): from 22 s (135 k-points, spin-polarised, light settings) to 32 s (288 k-points) on 16 vCPUs (AMD EPYC), summing to 82 s.", "Our DFT code, r²SCAN relaxation (18 atoms, 135 k-points, 7 steps): 37 s on 16 vCPUs (AMD EPYC).", "Our DFT code, r²SCAN single point with band energies (18 atoms, 120 k-points, bands at 142 k-points): 46 s on 16 vCPUs (AMD EPYC).", "Together these used 50 vCPU-minutes."]}}